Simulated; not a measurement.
{"material": "amorphous In₉₅Ga₅ oxide", "family": "amorphous oxide semiconductors", "design": {"base": "In", "second": "Ga", "second_percent": 5, "third": null, "third_percent": 0, "fourth": null, "fourth_percent": 0}, "nominal_atomic_percent": {"Ga": 2.0, "In": 38.0, "O": 60.0}, "method": "One cell of this glass, which learned potentials quenched from the melt and DFT then relaxed. One cell's values scatter about the glass's. Springs kept the hot anions from pairing. So fast a quench leaves more disorder than a real glass has, and the composition may really crystallise or unmix. VASP then calculated the cells in r²SCAN+rVV10 at one k-point, without spin. A cell counts as relaxed if no force is over 0.15 eV/Å. A learned potential proposes how the ions follow a strain or a field, and directions in which it slides are pinned. That can leave one cell's modulus a fifth too high. The moduli are Voigt's averages, an upper bound. Neighbours are counted within 1.32 times the cation's usual distance to its three nearest anions, and their means are over the cations. The mean bond length averages each kind of bond's median. The formation energy is from the elements' crystals and molecules, whose runs had their own cutoff and k-meshes, with no correction. The electrons' responses are plain r²SCAN's. ε∞ is from our DFT code, by perturbation theory on a 3×3×3 mesh, with the cells as VASP had relaxed them. The ions' part of κ is VASP's, with Born charges from a finite field at one k-point. The spectrum is VASP's, of independent electrons on a 3×3×3 mesh, with the empty bands raised by HSE06's shift. Tauc's line is fitted where α is 30,000 to 200,000 per cm, and no gap is given where it ends well below the cells' lowest transitions. The index is at 633 nm, from our DFT code's ε∞, with that spectrum's dispersion.", "check_against_measurements": {"summary": "Against measurements on dense films and bulk glasses of oxides and oxynitrides, this method's mean error, and its root-mean-square error in a change, were: density 1% low and 5% (45 cases); Young's modulus 18% low and 21% (29 cases); index 1% high and 3% (34 cases); dielectric constant κ 3% low and 37% (76 cases); Tauc gap 13% low and 23% (31 cases, and 1 with no value). Over amorphous materials of all sorts, they were 1% high and 2% for 50 bond lengths, and 1% high and 13% for 53 coordination numbers. No formation energy or thermal conductivity was compared. Those cases had ε∞ from VASP's finite field at one k-point, so the index and κ with our DFT code's ε∞ haven't been compared with measurements.", "properties": {"density": {"bar": "met", "least_change_taken_as_resolved": "12%"}, "Young's modulus": {"bar": "missed, with an error in a change of 21% (23% among films), against a bar of 11% and 64% for predicting no change", "least_change_taken_as_resolved": "26%"}, "refractive index": {"bar": "missed, with an error in a change of 4.1% among films, against a bar of 3.5% and 19% for predicting no change", "least_change_taken_as_resolved": "7%"}, "dielectric constant κ": {"bar": "missed, with an error in a change of 37% (45% among films), against a bar of 15% and 90% for predicting no change", "least_change_taken_as_resolved": "57%"}, "mean bond length": {"bar": "missed, with an error in a change of 2.7% among films, against a bar of 2% and 22% for predicting no change", "least_change_taken_as_resolved": "4%"}, "mean coordination number": {"bar": "missed, with an error in a change of 13% (15% among films), against a bar of 10% and 69% for predicting no change", "least_change_taken_as_resolved": "17%"}}}, "atoms_in_the_cell": {"Ga": 2, "In": 38, "O": 60}, "density_g_per_cm3": 6.738, "youngs_modulus_gpa": 95.242, "mean_coordination": 5.475, "mean_bond_length_angstrom": 2.14, "formation_energy_ev_per_atom": -1.778, "static_dielectric_constant": 15.694, "refractive_index": 2.2, "bulk_modulus_gpa": 105.422, "shear_modulus_gpa": 35.29, "electronic_dielectric_constant": 4.495, "hse06_gap_between_levels_at_gamma_ev": 2.21, "failures": [], "structure_from_the_learned_potential": {"cubic_cell_side_angstrom": 11.068, "positions_angstrom": {"Ga": [[5.073, 3.872, 8.319], [8.104, 0.101, 0.1]], "In": [[2.959, 1.664, 10.324], [9.07, 4.801, 9.817], [4.924, 10.095, 10.622], [9.16, 7.202, 4.187], [1.308, 9.112, 3.822], [2.126, 10.088, 8.701], [8.539, 6.959, 7.722], [8.28, 5.133, 1.853], [6.649, 8.468, 5.803], [10.677, 3.896, 7.403], [10.351, 0.886, 8.784], [10.444, 2.655, 0.421], [8.918, 8.056, 0.617], [1.323, 6.85, 6.473], [4.679, 4.432, 2.466], [4.131, 7.143, 8.329], [7.532, 4.396, 5.824], [0.721, 10.419, 0.466], [5.808, 6.062, 11.009], [5.061, 1.837, 5.072], [6.529, 9.683, 2.83], [0.565, 6.184, 1.563], [10.212, 9.394, 6.61], [6.247, 0.53, 8.164], [7.434, 1.988, 2.896], [6.061, 2.771, 11.033], [3.836, 7.208, 3.692], [3.887, 9.79, 5.77], [3.223, 7.838, 0.695], [2.066, 4.649, 9.772], [3.167, 4.316, 5.912], [0.268, 7.436, 9.416], [3.866, 0.364, 2.332], [8.668, 1.225, 5.787], [10.429, 0.649, 3.336], [1.927, 2.784, 2.342], [10.699, 3.915, 4.149], [1.461, 1.131, 5.857]], "O": [[6.858, 10.616, 9.915], [10.603, 7.359, 7.425], [5.55, 0.116, 6.226], [1.816, 6.393, 10.917], [6.692, 3.896, 2.515], [2.81, 10.631, 4.051], [5.352, 3.941, 6.494], [2.868, 5.642, 7.483], [4.602, 4.242, 0.371], [8.933, 5.108, 3.925], [9.86, 2.866, 9.506], [3.38, 3.291, 8.988], [10.908, 8.491, 0.059], [2.102, 7.976, 8.367], [7.041, 2.52, 5.006], [5.464, 5.591, 8.922], [2.161, 10.445, 6.678], [9.862, 7.028, 2.227], [10.893, 8.112, 4.979], [7.872, 8.78, 4.127], [9.491, 3.183, 5.752], [1.264, 0.63, 9.816], [7.974, 9.783, 1.284], [9.014, 6.963, 9.772], [4.636, 1.17, 0.402], [4.1, 0.014, 8.971], [6.107, 2.488, 8.957], [8.399, 0.759, 7.723], [1.118, 4.644, 2.835], [9.816, 2.517, 2.428], [0.817, 2.076, 4.06], [4.768, 7.865, 10.266], [5.007, 8.503, 7.087], [7.577, 1.683, 0.833], [8.439, 0.467, 3.853], [2.031, 7.651, 2.46], [4.502, 6.51, 1.808], [0.228, 5.22, 8.966], [5.749, 0.592, 3.307], [8.66, 4.844, 7.712], [0.489, 2.039, 7.453], [3.881, 2.563, 3.074], [10.939, 9.944, 8.451], [7.358, 4.503, 10.94], [2.571, 9.57, 10.837], [2.007, 0.882, 1.445], [4.017, 5.255, 4.279], [7.278, 6.887, 1.228], [10.054, 4.796, 0.684], [4.744, 9.568, 1.583], [0.072, 10.059, 2.448], [2.585, 7.963, 5.223], [1.505, 3.189, 0.2], [3.212, 2.277, 5.875], [8.21, 8.922, 7.114], [5.154, 8.735, 4.284], [10.586, 0.066, 5.475], [0.857, 4.819, 5.812], [9.928, 0.489, 10.968], [7.594, 6.516, 5.821]]}}, "structure_relaxed_by_dft": {"cubic_cell_side_angstrom": 11.042, "positions_angstrom": {"Ga": [[5.119, 3.888, 8.293], [8.09, 0.094, 0.087]], "In": [[2.971, 1.683, 10.231], [9.042, 4.796, 9.793], [4.916, 10.08, 10.581], [9.11, 7.193, 4.207], [1.277, 9.093, 3.824], [2.126, 10.064, 8.684], [8.461, 6.956, 7.725], [8.283, 5.111, 1.867], [6.629, 8.527, 5.8], [10.638, 3.878, 7.393], [10.338, 0.877, 8.767], [10.467, 2.664, 0.407], [8.897, 8.028, 0.644], [1.302, 6.82, 6.468], [4.666, 4.413, 2.46], [4.122, 7.128, 8.324], [7.508, 4.399, 5.787], [0.718, 10.388, 0.47], [5.812, 6.061, 11.009], [5.049, 1.756, 5.003], [6.488, 9.622, 2.806], [0.564, 6.209, 1.536], [10.194, 9.374, 6.614], [6.247, 0.514, 8.116], [7.43, 1.987, 2.889], [6.041, 2.758, 10.999], [3.804, 7.169, 3.691], [3.851, 9.735, 5.758], [3.232, 7.836, 0.704], [2.092, 4.668, 9.718], [3.185, 4.282, 5.936], [0.255, 7.436, 9.389], [3.826, 0.354, 2.306], [8.653, 1.209, 5.765], [10.435, 0.669, 3.307], [1.927, 2.804, 2.325], [10.682, 3.928, 4.149], [1.471, 1.128, 5.829]], "O": [[6.849, 10.579, 9.869], [10.537, 7.325, 7.412], [5.585, 0.044, 6.174], [1.849, 6.39, 10.88], [6.68, 3.9, 2.549], [2.789, 10.619, 4.051], [5.369, 4.015, 6.471], [2.858, 5.62, 7.498], [4.582, 4.224, 0.361], [8.891, 5.09, 3.957], [9.83, 2.854, 9.475], [3.403, 3.3, 8.919], [10.905, 8.422, 0.109], [2.092, 7.954, 8.339], [7.005, 2.493, 5.009], [5.491, 5.605, 8.922], [2.128, 10.404, 6.664], [9.822, 6.988, 2.256], [10.861, 8.081, 4.981], [7.859, 8.802, 4.124], [9.469, 3.163, 5.735], [1.262, 0.642, 9.79], [7.93, 9.747, 1.269], [8.951, 6.961, 9.772], [4.6, 1.158, 0.387], [4.106, 0.026, 8.91], [6.122, 2.471, 8.923], [8.398, 0.749, 7.708], [1.101, 4.654, 2.805], [9.792, 2.542, 2.407], [0.827, 2.1, 4.052], [4.775, 7.865, 10.24], [4.986, 8.483, 7.081], [7.541, 1.667, 0.831], [8.45, 0.473, 3.826], [2.017, 7.648, 2.451], [4.497, 6.488, 1.809], [0.226, 5.21, 8.949], [5.739, 0.57, 3.257], [8.62, 4.839, 7.688], [0.499, 2.027, 7.432], [3.873, 2.535, 3.057], [10.911, 9.886, 8.48], [7.345, 4.487, 10.937], [2.565, 9.562, 10.805], [1.938, 0.88, 1.481], [3.94, 5.209, 4.257], [7.253, 6.875, 1.278], [10.05, 4.801, 0.667], [4.707, 9.532, 1.567], [0.039, 10.013, 2.438], [2.565, 7.934, 5.217], [1.542, 3.196, 0.171], [3.252, 2.236, 5.887], [8.186, 8.937, 7.124], [5.126, 8.693, 4.267], [10.585, 0.05, 5.449], [0.866, 4.793, 5.81], [9.915, 0.487, 10.957], [7.539, 6.539, 5.811]]}}, "run_times": ["melt and quench on the learned potential PET-MAD-S 1.6, 6 runs (100 atoms): 2,863 to 5,903 s each on 16 vCPUs (AMD EPYC, Intel Xeon).", "r²SCAN response to a field in our DFT code, 4 runs (100 atoms): 28 to 34 s each on one H100."]}